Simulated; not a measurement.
{"formula": "K3Dy2ErO6", "space_group": "C2/m", "property": "band gap", "method": {"name": "HSE06, without phonons or spin–orbit coupling", "program": "our DFT code", "known_error": "In our tests on crystals other than halides to which it gave 4 to 6 eV, HSE06 missed 14 measured band gaps by 0.4 eV on average, nearly always too narrow, and 28 edges of absorption by as much, either way."}, "notes": ["Real 4f levels can lie within the gap, and absorb light below it.", "Coordinates of k are in the reciprocal axes of the conventional cell.", "The remaining notes are on the crystal's structure and ground state.", "Dy and Er are calculated as trivalent, with their 4f electrons held in the core, so those moments and levels are left out. Their PAW files are pslibrary's, regenerated with an added f projector that was set by agreement with VASP."], "values": {"band_gap_eV": 5.56, "gap_type": "indirect", "valence_top_at": "Γ", "conduction_bottom_at": "zone-boundary point k = (0, 1, 0)", "least_direct_gap_eV": 5.66, "least_direct_gap_at": "Γ"}, "structure": {"cell": {"a": 5.955, "b": 10.314, "c": 6.5, "beta": 107.78}, "sites": [["K", "2a", 0, 0, 0], ["K", "4g", 0, 0.3337, 0], ["Dy", "4h", 0, 0.1667, 0.5], ["Er", "2d", 0, 0.5, 0.5], ["O", "4i", 0.2314, 0, 0.6856], ["O", "8j", 0.2271, 0.3348, 0.6857]], "relaxed_in": "r²SCAN", "starting_structure": "a calculated one from the Alexandria database"}, "ground_state": {"method": "r²SCAN", "program": "our DFT code", "energy_above_hull_meV_per_atom": 1, "band_gap_eV": 4.51, "magnetic_order_without_4f_moments": "none"}, "run_times": {"this_property": ["Our DFT code, HSE06 single point with band energies (12 atoms, 30 k-points, bands at 6 k-points): 81 s on 16 vCPUs (Intel Xeon)."]}}